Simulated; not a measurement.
{"formula": "ZrNb2Ru3", "space_group": "P4/mmm", "property": "Mössbauer parameters", "of": {"nucleus": "99Ru"}, "method": {"name": "r²SCAN", "program": "dft", "known_error": "In our tests its isomer shifts missed 11 measured ones by 0.06 mm/s on average, of a range of 1.9."}, "notes": ["The parameters are for atoms at rest. Velocities are for the γ ray of 89.4 keV. The coupling is eQVzz, for the excited level's tabulated quadrupole moment Q of +231 mb (Stone, IAEA, INDC(NDS)-0833, 2021). A site's number counts its element's sites in the structure's order.", "The hyperfine field rests on the calculated magnetic order, leaves out its orbital and dipolar parts, which can be as large, and isn't given as a value. In our tests on two oxides, with parallel spins, it was 0.9 and 2.9 times the measured one.", "The isomer shift is against Ru metal, from the density at the nucleus by a straight line that is fitted to the measured shifts of 11 sites. Four of those are complex ions, which we calculated in salts of our own choice. We haven't compared this nucleus's calculated couplings with measured ones.", "The gradients are those of the magnetic state, whose order, uneven filling of the orbitals or slight distortion can give a site a gradient or an asymmetry that the structure's symmetry forbids."], "caution": "The crystal's structure or ground state is in some doubt; see the notes after the results.", "values": {"sites": {"Ru1": {"isomer_shift_mm_per_s": 0.03, "quadrupole_coupling_mm_per_s": -0.13, "Vzz_1e21_V_per_m2": -1.67, "asymmetry": 0, "Vzz_axis": "along c", "contact_hyperfine_field_T": null}, "Ru2": {"isomer_shift_mm_per_s": 0.0, "quadrupole_coupling_mm_per_s": 0.11, "Vzz_1e21_V_per_m2": 1.38, "asymmetry": 0, "Vzz_axis": "along c", "contact_hyperfine_field_T": null}}, "mean_isomer_shift_mm_per_s": 0.01}, "structure": {"cell": {"a": 3.175, "c": 9.707}, "sites": [["Zr", "1a", 0, 0, 0], ["Nb", "2g", 0, 0, 0.3366], ["Ru", "1d", 0.5, 0.5, 0.5], ["Ru", "2h", 0.5, 0.5, 0.1766]], "relaxed_in": "r²SCAN", "starting_structure": "a calculated one from the Alexandria database"}, "ground_state": {"method": "r²SCAN", "program": "dft", "energy_above_hull_meV_per_atom": 72, "magnetic_order": "ferromagnetic"}, "notes_on_the_results": {"notes": ["At Ru1 the calculation gives a contact hyperfine field of +4.6 T, counted as positive along the crystal's net spin moment.", "At Ru2 the calculation gives a contact hyperfine field of −0.6 T, counted as positive along the crystal's net spin moment.", "By Löwdin's projections, Ru1's d orbitals hold 7.31 electrons, and dxy + dx²−y² − (dxz + dyz)/2 − dz² is −0.02, with z along the axis of Vzz; Ru2's d orbitals hold 7.36 electrons, and dxy + dx²−y² − (dxz + dyz)/2 − dz² is −0.03, with z along the axis of Vzz. These counts move charge from anions to cations, so they compare only between sites with like neighbours, and to about 0.03 electron. A positive imbalance makes Vzz more positive, but uneven p orbitals, which aren't counted, often outweigh it.", "The remaining notes are on the crystal's structure and ground state.", "DFT often gives a metal weak moments that the real one lacks, so this one's may not be real.", "The ground state leaves out spin–orbit coupling, which is strong on Ru, and can change or remove the moments, and with them the order and any gap."]}, "run_times": {"this_property": ["r²SCAN single point with electric field gradients, 2 runs (6 atoms, spin-polarised): 34 s (1,960 k-points) and 39 s (3,888 k-points) on 16 vCPUs (AMD EPYC).", "r²SCAN single point (6 atoms, 968 k-points, spin-polarised): 59 s on 4 vCPUs (AMD EPYC).", "Together these used 23 vCPU-minutes."]}}